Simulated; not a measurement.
{"property": "segregation of a dopant, solute or vacancy to a planar fault", "host": "Ir", "host_structure": "fcc", "fault": "intrinsic stacking fault on (1 1 1)", "guest": "Re on a site of Ir", "series": ["Guests on sites of Ir at the intrinsic stacking fault on (1 1 1) in fcc Ir"], "definition": "A segregation energy is that of the cell with the guest at a site, less that with it at the reference, 12.2 Å from the fault's middle. A negative one means that the fault binds the guest.", "method": "r²SCAN, with plane waves and PAW, in a fixed periodic cell of 132 sites, in which the faults lie 24 Å apart and the guest 9.4 Å from its images. The learned potential PET-MAD, which knows no charge, relaxed 15 starts, with the guest or its neighbours pushed off each site. r²SCAN relaxed every atom, from each ideal site, keeping each start's symmetry. The plane waves faded out smoothly about a cutoff of 570 eV, with Gaussian smearing of 0.2 eV, and energies are taken to zero width. It was relaxed on 4×4×1 k-points, and its energy is on 7×7×2. The DFT code's search for lower electronic states ran on each final structure, on the coarser mesh, and included magnetic ones. PBEsol and RPBE repeated the main sites as single points on r²SCAN's structures, at 330 and 330 eV. The structures were scaled by 0.996 for PBEsol and 1.011 for RPBE, which brings the pure host to that functional's own volume. There is no spin–orbit coupling, and no vibration or temperature. Neighbours are listed out to 3.32 Å, or to 1.22 times the nearest one's distance if that is more.", "known_errors": "No segregation energy has been checked directly. The changes that they imply in an intrinsic fault's energy missed their check against four measured alloys of Cu and Ag, with 5 to 10% of solute: all fell, as measured, but the median error was 75% (8 mJ/m²), and the three of Cu fell too far. Wider or longer cells, or denser k-meshes, moved the energies of ten substitutional solutes in nonmagnetic elemental metals by 0.005 eV (5%) on average, and at most by 0.02. Larger cells weren't tried in compounds. A search with three times the starts and no symmetry changed one of 13 cases drawn at random, none of them an interstitial, by over 0.01 eV. That was Ni in TiN, by 0.06, which can leave its site in several directions. A metal's expansion is an estimate, corrected by the finer mesh's stress and a guessed stiffness, and can differ by 0.05 Å from its relaxed structure's.", "segregation_energy_on_the_site_nearest_the_fault's_middle_eV": {"r2SCAN": -0.205, "PBEsol": -0.183, "RPBE": -0.172}, "agreement": "The methods agree on the sign. They span 0.033, or 18% of their mean size.", "sites": [{"height_ang": -1.12, "segregation_energy_eV": {"r2SCAN": -0.205, "PBEsol": -0.183, "RPBE": -0.172}, "r2SCAN": {"without_the_guest": {"stacking": "hexagonal", "neighbours_ang": "9 Ir at 2.718, 3 Ir at 2.741", "bader_charge_e": -0.02}, "neighbours_ang": "6 Ir at 2.697, 6 Ir at 2.706", "move_off_the_site_ang": 0.02, "bader_charge_e": 0.82, "segregation_on_the_coarser_mesh_eV": -0.217}}, {"height_ang": -3.34, "segregation_energy_eV": {"r2SCAN": -0.133, "PBEsol": -0.116, "RPBE": -0.112}, "r2SCAN": {"without_the_guest": {"stacking": "cubic", "neighbours_ang": "6 Ir at 2.715, 6 Ir at 2.719", "bader_charge_e": 0.02}, "neighbours_ang": "3 Ir at 2.684, 6 Ir at 2.694, 3 Ir at 2.715", "move_off_the_site_ang": 0.03, "bader_charge_e": 0.85, "segregation_on_the_coarser_mesh_eV": -0.12}}, {"height_ang": -5.55, "segregation_energy_eV": {"r2SCAN": 0.013}, "r2SCAN": {"without_the_guest": {"stacking": "cubic", "neighbours_ang": "3 Ir at 2.713, 9 Ir at 2.720", "bader_charge_e": 0.0}, "neighbours_ang": "3 Ir at 2.692, 9 Ir at 2.699", "move_off_the_site_ang": 0.0, "bader_charge_e": 0.83, "segregation_on_the_coarser_mesh_eV": 0.048}}, {"height_ang": -10.0, "segregation_energy_eV": {"r2SCAN": -0.005}, "r2SCAN": {"without_the_guest": {"stacking": "cubic", "neighbours_ang": "12 Ir at 2.719", "bader_charge_e": 0.0}, "neighbours_ang": "12 Ir at 2.697", "move_off_the_site_ang": 0.0, "bader_charge_e": 0.83, "segregation_on_the_coarser_mesh_eV": 0.01}}, {"height_ang": -12.22, "role": "the reference", "stands_at_eV": 0.0, "r2SCAN": {"without_the_guest": {"stacking": "cubic", "neighbours_ang": "12 Ir at 2.719", "bader_charge_e": 0.0}, "neighbours_ang": "12 Ir at 2.697", "move_off_the_site_ang": 0.0, "bader_charge_e": 0.83}}], "change_in_the_fault's_energy_for_each_percent_of_those_sites_mJ_per_m2": {"about": "It's an estimate for dilute guests spread at random, with no segregation. One part sums the energies on the 6 atomic planes of Ir nearest the fault, and is uncertain by about 0.8, from the reference alone. The other is from the clean fault's energies in the DFT code under biaxial strains of ±2%, as each per cent changes the lattice by +0.006%, taken as alike along all axes.", "r2SCAN": -16.4, "its_parts": {"from_the_sites": -16.3, "from_the_lattice": -0.1}}, "relaxation_volume_at_the_reference_from_the_cell's_pressure_r2SCAN_ang3": 0.3, "clean_fault_r2SCAN": {"energy_mJ_per_m2": 437, "expansion_along_the_normal_ang": 0.01, "volume_for_each_site_ang3": 14.22}, "perfect_crystal_r2SCAN": {"space_group": "Fm-3m (225)", "unstrained_cell_to_which_the_indices_refer": {"a_ang": 3.845, "b_ang": 3.845, "c_ang": 3.845, "alpha": 90.0, "beta": 90.0, "gamma": 90.0}, "bulk_modulus_at_fixed_shape_and_sites_GPa": 377}, "structures_r2SCAN": {"about": "The atoms are those nearest the guest, in Å from it, with z along the fault's normal.", "cell_ang": [[8.157, -4.709, 0.0], [0.0, 9.419, 0.0], [0.0, 0.0, 24.431]], "at_a_height_of_-1.12_ang": ["Re 0.000 0.000 0.000", "Ir 1.344 0.776 -2.205", "Ir 0.000 -1.552 -2.205", "Ir -1.344 0.776 -2.205", "Ir 1.362 0.786 2.192", "Ir 0.000 -1.573 2.192", "Ir -1.362 0.786 2.192", "Ir 1.352 2.344 -0.022", "Ir 2.706 -0.001 -0.022", "Ir -1.354 -2.343 -0.022", "Ir 1.354 -2.343 -0.022", "Ir -2.706 -0.001 -0.022", "Ir -1.352 2.344 -0.022", "Ir -2.725 -1.573 2.229", "Ir 2.725 -1.573 2.229", "Ir 0.000 3.147 2.229", "Ir -2.724 -1.573 -2.236", "Ir 2.724 -1.573 -2.236", "Ir 0.000 3.145 -2.236", "Ir 0.000 0.000 4.435", "Ir 4.078 2.354 -0.023", "Ir 0.000 -4.708 -0.023", "Ir -4.078 2.354 -0.023", "Ir 1.360 -3.924 2.221", "Ir -2.718 3.140 2.221", "Ir -1.358 -0.784 -4.443", "Ir 0.000 1.568 -4.443", "Ir 1.358 -0.784 -4.443", "Ir 2.719 3.137 -2.235", "Ir 4.076 0.786 -2.235"], "at_the_reference": ["Re 0.000 0.000 0.000", "Ir 1.348 2.336 0.000", "Ir 2.697 0.000 0.000", "Ir -1.348 -2.336 0.000", "Ir 1.348 -2.336 0.000", "Ir -2.697 0.000 0.000", "Ir -1.348 2.336 0.000", "Ir 1.349 0.779 -2.203", "Ir -1.349 -0.779 2.203", "Ir 1.349 -0.779 2.203", "Ir 0.000 -1.558 -2.203", "Ir 0.000 1.558 2.203", "Ir -1.349 0.779 -2.203", "Ir 2.724 1.573 2.222", "Ir -2.724 -1.573 -2.222", "Ir 0.000 -3.146 2.222", "Ir 2.724 -1.573 -2.222", "Ir -2.724 1.573 2.222", "Ir 0.000 3.146 -2.222", "Ir 1.357 0.784 4.436", "Ir -1.357 -0.784 -4.436", "Ir 0.000 -1.567 4.436", "Ir 1.357 -0.784 -4.436", "Ir -1.357 0.784 4.436", "Ir 0.000 1.567 -4.436", "Ir -4.078 -0.787 2.218", "Ir 2.720 3.138 -2.218", "Ir -2.720 -3.138 2.218", "Ir 4.078 0.787 -2.218", "Ir -1.358 -3.924 -2.218"]}, "run_times": ["r²SCAN relaxation of the perfect crystal, in the DFT code (1 atoms): 14 s on 8 vCPUs (AMD EPYC).", "r²SCAN relaxation of a fault, with single points of it and of the perfect crystal, in the DFT code, in which at least one calculation stopped for want of memory (11 atoms): 489 s on 16 vCPUs (AMD EPYC).", "a search of a guest's sites and forms on the learned potential PET-MAD (132 atoms): 54 s on 16 vCPUs (AMD EPYC).", "r²SCAN runs of the wide cell without a guest, in the DFT code, 2 runs (132 atoms): 128 to 470 s each on 16 vCPUs (AMD EPYC).", "r²SCAN relaxation and single point of a guest at one site, in the DFT code, 5 runs (132 atoms): 1,487 to 3,345 s each on 16 vCPUs (AMD EPYC, Intel Xeon).", "PBEsol search for the perfect crystal's volume, in the DFT code (1 atoms): 5 s on 8 vCPUs (AMD EPYC).", "PBEsol single points on r²SCAN's structures, in the DFT code, 3 runs (132 atoms): 479 to 687 s each on 16 vCPUs (AMD EPYC).", "RPBE search for the perfect crystal's volume, in the DFT code (1 atoms): 4 s on 8 vCPUs (AMD EPYC).", "RPBE single points on r²SCAN's structures, in the DFT code, 3 runs (132 atoms): 347 to 844 s each on 16 vCPUs (AMD EPYC)."]}